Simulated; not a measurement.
{"formula": "Ca2YPt9", "space_group": "R-3m", "property": "electric field gradients and quadrupole couplings", "method": {"name": "r²SCAN", "program": "dft", "known_error": "These runs use's own PAW data, which differ from the ground state's."}, "notes": ["The gradients are for atoms at rest. Vzz is the tensor's principal value of largest size. A coupling is the size of eQVzz/h, for the isotope's tabulated quadrupole moment Q (Stone, IAEA, INDC(NDS)-0833, 2021). A site's number counts its element's sites in the structure's order.", "Spin–orbit coupling is left out, which can move the gradients at and beside Pt. In our tests it moved some heavy elements' by next to nothing, and Bi's in Bi₂Se₃ by over half."], "caution": "Some of these results are doubtful; see the notes after them.", "structure": {"cell": {"a": 5.346, "c": 26.621}, "sites": [["Ca", "6c", 0, 0, 0.1419], ["Y", "3a", 0, 0, 0], ["Pt", "3b", 0, 0, 0.5], ["Pt", "6c", 0, 0, 0.3327], ["Pt", "18h", 0.1654, 0.8346, 0.249]], "relaxed_in": "r²SCAN", "starting_structure": "a calculated one from the Alexandria database"}, "values": {"sites": {"Ca": {"Vzz_1e21_V_per_m2": 0.15, "asymmetry": 0.0, "isotope": "43Ca", "quadrupole_coupling_size_MHz": 0.153, "highest_NQR_line_MHz": 0.033}, "Y": {"Vzz_1e21_V_per_m2": 10.6, "asymmetry": 0.0}, "Pt1": {"Vzz_1e21_V_per_m2": -23.4, "asymmetry": 0.0, "Vzz_axis": "along c"}, "Pt2": {"Vzz_1e21_V_per_m2": -12.9, "asymmetry": 0.0, "Vzz_axis": "along c"}, "Pt3": {"Vzz_1e21_V_per_m2": -20.7, "asymmetry": 0.68, "Vzz_axis": "at 32° to its shortest bond (to Pt)"}}}, "ground_state": {"method": "r²SCAN", "program": "dft", "energy_above_hull_meV_per_atom": 21, "magnetic_order": "none"}, "notes_on_the_results": {"notes": ["By Löwdin's projections in the DFT code, Pt1's d orbitals hold 8.97 electrons, and dxy + dx²−y² − (dxz + dyz)/2 − dz² is +0.21, with z along the axis of Vzz; Pt2's d orbitals hold 9.06 electrons, and dxy + dx²−y² − (dxz + dyz)/2 − dz² is +0.19, with z along the axis of Vzz; Pt3's d orbitals hold 8.99 electrons, and dxy + dx²−y² − (dxz + dyz)/2 − dz² is +0.17, with z along the axis of Vzz. These counts move charge from anions to cations, so they compare only between sites with like neighbours, and to about 0.03 electron. A positive imbalance makes Vzz more positive, but uneven p orbitals, which aren't counted, often outweigh it.", "The gradient at Pt1, Pt2 and Pt3 is what is left of large parts that cancel.", "At Ca and Y, a coarser mesh of k-points may change the gradient by up to a quarter, or by 0.04 × 10²¹ V/m² where it is small.", "We haven't compared a gradient at Pt1, Pt2 and Pt3 with measurement, so the known error doesn't cover it."]}, "run_times": {"this_property": ["r²SCAN single point with electric field gradients (12 atoms, 864 k-points): 2.4 min on 4 vCPUs (Intel Xeon).", "r²SCAN single point with electric field gradients on a coarser k-mesh as a check (12 atoms, 500 k-points): 2.2 min on 4 vCPUs (Intel Xeon).", "r²SCAN single point (12 atoms, 500 k-points): 34 s on 4 vCPUs (AMD EPYC).", "Together these used 21 vCPU-minutes."]}}